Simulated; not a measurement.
{"formula": "C10H9ClN2O6", "space_group": "P-1", "property": "electric field gradients and quadrupole couplings", "method": {"name": "r²SCAN+rVV10", "program": "dft", "known_error": "In our tests on 74 crystals, 83 quadrupole couplings of various elements lay typically 10% from the measured ones, and within 25% four times in five, though small ones can be far off."}, "notes": ["The gradients are for atoms at rest. Vzz is the tensor's principal value of largest size. A coupling is the size of eQVzz/h, for the isotope's tabulated quadrupole moment Q (Stone, IAEA, INDC(NDS)-0833, 2021). A site's number counts its element's sites in the structure's order.", "Our tests had no ²H, and no ¹⁴N in a molecule. Where water or a CH₃, NH₃ or NH₄ group turns, a measured coupling is an average, and can be far smaller.", "The remaining notes are on the crystal's structure and ground state.", "In a crystal of molecules, the gap in r²SCAN+rVV10 was typically 35 to 45% narrower than by G₀W₀ in our tests."], "caution": "Some of these results are doubtful; see the notes after them.", "structure": {"cell": {"a": 4.543, "b": 10.67, "c": 12.772, "alpha": 68.53, "beta": 87.44, "gamma": 90.54}, "sites": [["C", "2i", 0.0464, 0.1692, 0.1374], ["C", "2i", 0.0419, 0.0256, 0.6979], ["C", "2i", 0.1054, 0.0338, 0.1971], ["C", "2i", 0.155, 0.761, 0.8217], ["C", "2i", 0.1571, 0.5657, 0.1973], ["C", "2i", 0.2254, 0.4474, 0.3012], ["C", "2i", 0.2468, 0.9601, 0.6553], ["C", "2i", 0.3074, 0.8269, 0.7188], ["C", "2i", 0.3562, 0.4869, 0.3915], ["C", "2i", 0.4616, 0.2404, 0.3267], ["H", "2i", -0.0172, 0.6233, 0.2184], ["H", "2i", 0.0326, 0.3805, 0.3353], ["H", "2i", 0.0837, 0.5321, 0.1315], ["H", "2i", 0.1948, 0.6565, 0.871], ["H", "2i", 0.1957, 0.5429, 0.4218], ["H", "2i", 0.352, 0.6316, 0.1648], ["H", "2i", 0.3572, 0.0124, 0.5736], ["H", "2i", 0.4156, 0.3986, 0.4624], ["H", "2i", 0.4487, 0.4479, 0.6428], ["O", "2i", 0.139, 0.2522, 0.6428], ["O", "2i", 0.2368, 0.1893, 0.9612], ["O", "2i", 0.2191, 0.8132, 0.4342], ["O", "2i", 0.2825, 0.3601, 0.0139], ["O", "2i", 0.3068, 0.1804, 0.4105], ["O", "2i", 0.4449, 0.3699, 0.2636], ["N", "2i", 0.0188, 0.8332, 0.3704], ["N", "2i", 0.2013, 0.2448, 0.029], ["Cl", "2i", 0.3503, 0.9431, 0.1507]], "relaxed_in": "r²SCAN+rVV10", "starting_structure": "a measured one from the Crystallography Open Database"}, "values": {"sites": {"C1": {"Vzz_1e21_V_per_m2": 2.33, "asymmetry": 0.98}, "C2": {"Vzz_1e21_V_per_m2": -2.42, "asymmetry": 0.89}, "C3": {"Vzz_1e21_V_per_m2": -2.48, "asymmetry": 0.47}, "C4": {"Vzz_1e21_V_per_m2": 3.35, "asymmetry": 0.34}, "C5": {"Vzz_1e21_V_per_m2": 0.75, "asymmetry": 0.12}, "C6": {"Vzz_1e21_V_per_m2": 5.42, "asymmetry": 0.08}, "C7": {"Vzz_1e21_V_per_m2": 3.69, "asymmetry": 0.41}, "C8": {"Vzz_1e21_V_per_m2": 2.2, "asymmetry": 0.4}, "C9": {"Vzz_1e21_V_per_m2": 0.84, "asymmetry": 0.34}, "C10": {"Vzz_1e21_V_per_m2": 3.08, "asymmetry": 0.89}, "H1": {"Vzz_1e21_V_per_m2": 2.8, "asymmetry": 0.03, "isotope": "2H", "quadrupole_coupling_size_MHz": 0.194, "highest_NQR_line_MHz": 0.147}, "H2": {"Vzz_1e21_V_per_m2": 2.66, "asymmetry": 0.08, "isotope": "2H", "quadrupole_coupling_size_MHz": 0.184, "highest_NQR_line_MHz": 0.141}, "H3": {"Vzz_1e21_V_per_m2": 2.83, "asymmetry": 0.05, "isotope": "2H", "quadrupole_coupling_size_MHz": 0.195, "highest_NQR_line_MHz": 0.149}, "H4": {"Vzz_1e21_V_per_m2": 2.79, "asymmetry": 0.05, "isotope": "2H", "quadrupole_coupling_size_MHz": 0.193, "highest_NQR_line_MHz": 0.147}, "H5": {"Vzz_1e21_V_per_m2": 2.78, "asymmetry": 0.03, "isotope": "2H", "quadrupole_coupling_size_MHz": 0.192, "highest_NQR_line_MHz": 0.146}, "H6": {"Vzz_1e21_V_per_m2": 2.76, "asymmetry": 0.04, "isotope": "2H", "quadrupole_coupling_size_MHz": 0.191, "highest_NQR_line_MHz": 0.145}, "H7": {"Vzz_1e21_V_per_m2": 2.71, "asymmetry": 0.06, "isotope": "2H", "quadrupole_coupling_size_MHz": 0.188, "highest_NQR_line_MHz": 0.143}, "H8": {"Vzz_1e21_V_per_m2": 2.79, "asymmetry": 0.04, "isotope": "2H", "quadrupole_coupling_size_MHz": 0.193, "highest_NQR_line_MHz": 0.146}, "H9": {"Vzz_1e21_V_per_m2": 2.8, "asymmetry": 0.03, "isotope": "2H", "quadrupole_coupling_size_MHz": 0.193, "highest_NQR_line_MHz": 0.147}, "O1": {"Vzz_1e21_V_per_m2": -22.6, "asymmetry": 0.54, "isotope": "17O", "quadrupole_coupling_size_MHz": 14.0, "highest_NQR_line_MHz": 3.99}, "O2": {"Vzz_1e21_V_per_m2": -22.7, "asymmetry": 0.59, "isotope": "17O", "quadrupole_coupling_size_MHz": 14.1, "highest_NQR_line_MHz": 3.98}, "O3": {"Vzz_1e21_V_per_m2": -22.5, "asymmetry": 0.54, "isotope": "17O", "quadrupole_coupling_size_MHz": 13.9, "highest_NQR_line_MHz": 3.97}, "O4": {"Vzz_1e21_V_per_m2": -22.7, "asymmetry": 0.59, "isotope": "17O", "quadrupole_coupling_size_MHz": 14.1, "highest_NQR_line_MHz": 3.98}, "O5": {"Vzz_1e21_V_per_m2": -14.8, "asymmetry": 0.04, "isotope": "17O", "quadrupole_coupling_size_MHz": 9.15, "highest_NQR_line_MHz": 2.74}, "O6": {"Vzz_1e21_V_per_m2": 14.5, "asymmetry": 0.28, "isotope": "17O", "quadrupole_coupling_size_MHz": 8.95, "highest_NQR_line_MHz": 2.64}, "N1": {"Vzz_1e21_V_per_m2": -1.85, "asymmetry": 0.28, "isotope": "14N", "quadrupole_coupling_size_MHz": 0.913, "highest_NQR_line_MHz": 0.749}, "N2": {"Vzz_1e21_V_per_m2": -1.79, "asymmetry": 0.35, "isotope": "14N", "quadrupole_coupling_size_MHz": 0.884, "highest_NQR_line_MHz": 0.739}, "Cl": {"Vzz_1e21_V_per_m2": 38.6, "asymmetry": 0.21, "Vzz_axis": "towards a neighbouring C", "isotope": "35Cl", "quadrupole_coupling_size_MHz": 76.3, "highest_NQR_line_MHz": 38.4}}}, "ground_state": {"method": "r²SCAN+rVV10", "program": "dft", "energy_above_hull_meV_per_atom": 486, "magnetic_order": "none"}, "notes_on_the_results": {"notes": ["By Löwdin's projections, Cl's p orbital along the axis of Vzz holds 1.21 electrons, and the two across it 1.92 each on average. These counts move charge from anions to cations, so they compare only between sites with like neighbours, and to about 0.03 electron. In our tests such counts followed large changes of a gradient, but not always those of about 10%.", "Where the asymmetry is near 1, Vzz's sign and axis say little."]}, "run_times": {"this_property": ["r²SCAN+rVV10 single point with electric field gradients (56 atoms, 72 k-points): 24 s on 16 vCPUs (AMD EPYC).", "r²SCAN+rVV10 single point (56 atoms, 72 k-points): 42 s on 16 vCPUs (AMD EPYC).", "Together these used 18 vCPU-minutes."]}}